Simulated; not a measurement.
{"formula": "BaLa4Sb5", "space_group": "Immm", "property": "plasma frequency and Fermi velocity", "method": {"name": "r²SCAN+rVV10", "program": "The DFT code and BoltzTraP2 26.3.1", "known_error": "In our tests on 28 metals, its plasma frequencies missed the measured ones by 13% in the median and were mostly too high, most of all in the magnets Fe and FeSn, at 1.7 and 2.6 times the measured."}, "notes": ["BoltzTraP2 interpolated the bands from 684 irreducible k-points. The sums over the Fermi surface are at 300 K, without spin–orbit coupling. The plasma frequency is Drude's, unscreened. All electrons are taken to have one mean free path λ, which isn't calculated. Correlations that make electrons heavier are left out."], "caution": "The crystal's structure or ground state is in some doubt; see the notes after the results.", "structure": {"cell": {"a": 4.656, "b": 6.621, "c": 23.537}, "sites": [["Ba", "2a", 0, 0, 0], ["La", "4i", 0, 0, 0.2028], ["La", "4i", 0, 0, 0.4001], ["Sb", "2d", 0.5, 0, 0.5], ["Sb", "4j", 0.5, 0, 0.1091], ["Sb", "4j", 0.5, 0, 0.3015]], "relaxed_in": "r²SCAN+rVV10", "starting_structure": "a calculated one from the Alexandria database"}, "values": {"plasma_frequency_eV": 2.25, "rms_fermi_velocity_1e5_m_per_s": 3.4, "resistivity_times_mean_free_path_1e-16_ohm_m2": 36.2, "lowest_plasma_frequency_eV": 1.97, "highest_plasma_frequency_eV": 2.45, "resistivity_times_mean_free_path_along_best_axis_1e-16_ohm_m2": 30.4, "resistivity_times_mean_free_path_along_worst_axis_1e-16_ohm_m2": 45.3}, "ground_state": {"method": "r²SCAN+rVV10", "program": "dft", "energy_above_hull_meV_per_atom": 75, "magnetic_order": "none"}, "notes_on_the_results": {"notes": ["The plasma frequency is 2.45 eV along b, 2.30 along a and 1.97 along c, with a root mean square of 2.25. On their own k-mesh, these sums have 0.61 states per eV and atom at the Fermi level.", "The resistivity times λ is 30.4 × 10⁻¹⁶ Ω m² along b, 35.9 along a and 45.3 along c, with a harmonic mean of 36.2.", "The remaining notes are on the crystal's structure and ground state.", "Spin–orbit coupling takes the ground state's density of states at the Fermi level from 0.56 to 0.41 per eV per atom. So large a change may come from a sharp peak, and is then unreliable."]}, "run_times": {"this_property": ["r²SCAN+rVV10 single point with band energies, 7 runs (10 atoms, 120 k-points): from 15 s (bands at 48 k-points) to 42 s (bands at 268 k-points) on 16 vCPUs, summing to 3.7 min.", "BoltzTraP2, band interpolation and Boltzmann transport, 4 runs (10 atoms, 7 bands): from 2 s (48 irreducible k-points) to 4 s (684 irreducible k-points) on 4 vCPUs (AMD EPYC), summing to 13 s.", "Together these used 60 vCPU-minutes."]}}